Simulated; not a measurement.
{"formula": "Y2Fe2Rh2IrB4", "space_group": "Fmmm", "property": "altermagnetism and spin splitting", "method": {"name": "r²SCAN", "program": "dft", "known_error": "Its classing of a given order agreed with a second analysis for all 137 antiferromagnets in our tests, so it is as sure as the calculated order and structure."}, "notes": ["The values leave out spin–orbit coupling.", "The remaining notes are on the crystal's structure and ground state.", "r²SCAN puts the magnetic metals Cr, Fe and Co too low in energy beside many of their compounds, so one that has been made can seem unstable, most of all where that element is among its competing phases."], "caution": "The crystal's structure or ground state is in some doubt; see the notes after the results.", "values": {"is_altermagnet": false, "largest_spin_moment_within_a_sphere_μB": 0.34}, "structure": {"cell": {"a": 5.239, "b": 9.581, "c": 11.06}, "sites": [["Y", "8i", 0, 0, 0.3541], ["Fe", "8f", 0.25, 0.25, 0.25], ["Rh", "8e", 0.25, 0.25, 0], ["Ir", "4a", 0, 0, 0], ["B", "16m", 0, 0.1597, 0.1408]], "relaxed_in": "r²SCAN", "starting_structure": "a calculated one from the Open Quantum Materials Database"}, "ground_state": {"method": "r²SCAN", "program": "dft", "energy_above_hull_meV_per_atom": 65, "magnetic_order": "antiferromagnetic", "kind_of_order_is_decided_in_this_method": false}, "notes_on_the_results": {"notes": ["In the calculated order, spins are parallel out to 2.62 Å, and opposed in all of the Fe–Fe pairs at 4.79 Å and in none at 5.24 Å. The real crystal's pattern can be another.", "It isn't an altermagnet, since a translation takes one spin's atoms to the other's, which makes the two spins' bands the same at every k-point. None of the orders that were searched is one.", "The remaining notes are on the crystal's structure and ground state.", "The magnetic order is undecided, since the lowest states are too close to rank with confidence. DFT often gives a metal weak moments that the real one lacks, so this one's may not be real."]}}